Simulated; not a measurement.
{"material": "amorphous Zn₆₂Al₃₈ oxide", "nominal_atomic_percent": {"Al": 17.35, "O": 54.34, "Zn": 28.31}, "how_its_cells_were_made": "The learned potential PET-MAD-S 1.6 cooled 6 melts of about 102 atoms (starting temperature 3000 to 3200 K) at 66 to 71 K/ps, with its pressure corrected to DFT's, to 45% of their starting temperature, and then to 300 K in a few ps. VASP, in r²SCAN+rVV10 without spin, then relaxed each glass's atoms and volume at 0 K. Springs kept the hot anions from pairing. So fast a quench leaves more disorder than a real glass has, and the composition may really crystallise or unmix.", "cell": "Number 1 of 6. One cell's values scatter about the glass's.", "atoms_in_the_cell": {"Al": 18, "O": 56, "Zn": 29}, "structure": {"method": "A learned potential's quench, last relaxed in r²SCAN+rVV10 by our DFT code.", "cubic_cell_side_angstrom": 10.629, "positions_angstrom": {"Al": [[6.2, 9.9, 0.09], [8.4, 3.2, 2.98], [4.27, 9.41, 3.55], [4.82, 1.52, 9.03], [9.32, 3.89, 6.31], [9.47, 1.17, 5.49], [0.46, 5.29, 8.62], [6.79, 3.31, 5.39], [5.15, 5.76, 5.46], [8.57, 0.46, 8.88], [1.04, 6.76, 0.42], [3.51, 8.38, 0.67], [0.35, 6.42, 5.79], [2.51, 3.0, 2.11], [7.37, 8.64, 7.99], [4.74, 7.22, 8.28], [8.14, 5.83, 4.19], [2.11, 3.06, 9.64]], "O": [[9.07, 8.51, 8.13], [8.24, 1.99, 9.72], [6.47, 7.3, 8.56], [5.74, 8.43, 3.48], [7.62, 4.63, 10.38], [7.62, 3.64, 6.91], [4.32, 5.66, 3.97], [1.28, 10.25, 7.58], [3.96, 8.79, 8.36], [4.55, 0.14, 2.58], [6.55, 9.21, 6.51], [2.02, 4.43, 8.48], [5.16, 0.66, 10.52], [4.23, 6.64, 6.67], [8.68, 0.72, 7.1], [9.07, 4.85, 2.65], [3.24, 8.36, 2.5], [1.3, 3.44, 3.3], [9.53, 5.4, 5.29], [10.5, 2.54, 6.29], [5.23, 8.46, 0.4], [5.56, 3.04, 9.36], [1.88, 1.43, 1.61], [1.57, 5.18, 5.5], [5.16, 0.87, 7.42], [0.29, 0.39, 4.78], [7.02, 4.31, 3.9], [0.74, 6.63, 2.13], [8.4, 7.55, 3.69], [5.37, 5.7, 1.3], [4.65, 5.66, 9.09], [0.1, 5.46, 10.33], [7.03, 2.37, 2.11], [6.82, 6.32, 5.39], [9.57, 1.95, 2.16], [9.75, 4.58, 7.87], [8.61, 2.68, 4.75], [2.61, 3.81, 0.53], [0.21, 9.62, 2.44], [2.58, 9.77, 0.15], [9.8, 10.53, 10.06], [0.79, 6.71, 7.53], [8.1, 7.27, 0.59], [0.41, 8.15, 10.17], [8.38, 10.61, 4.45], [3.06, 1.64, 9.12], [0.51, 2.39, 9.47], [5.2, 4.06, 6.14], [7.16, 9.98, 9.18], [2.76, 6.89, 0.17], [0.47, 7.92, 4.91], [5.98, 1.77, 5.02], [4.13, 2.95, 2.71], [2.48, 1.88, 6.13], [3.59, 9.73, 5.13], [7.43, 9.96, 1.34]], "Zn": [[9.1, 8.53, 10.18], [6.99, 8.22, 4.96], [4.73, 6.94, 2.65], [3.84, 5.23, 0.14], [2.7, 5.55, 7.03], [0.9, 1.6, 7.7], [4.58, 9.66, 6.77], [8.16, 0.53, 2.55], [7.38, 8.21, 2.15], [9.02, 5.53, 0.76], [9.95, 1.81, 0.23], [6.51, 6.33, 10.37], [1.37, 8.12, 3.17], [0.36, 8.59, 8.1], [8.37, 3.72, 8.84], [0.55, 0.93, 2.92], [9.75, 9.15, 4.14], [1.94, 10.59, 5.68], [6.78, 2.86, 0.24], [6.93, 0.48, 6.18], [2.69, 10.18, 8.89], [5.66, 4.36, 8.04], [1.51, 3.25, 5.22], [3.54, 0.64, 1.03], [0.39, 5.04, 3.04], [5.32, 4.41, 2.78], [0.64, 9.83, 0.58], [5.49, 1.64, 3.1], [4.32, 2.11, 6.08]]}}, "density": {"method": "The volume that VASP's r²SCAN+rVV10 gave after the learned potential's quench.", "known_error": "It was 4% from the measured density (root mean square) in 45 oxide glasses and dense films.", "g_per_cm3": 4.53}, "thermal_conductivity": {"method": "Calculated by the harmonic theory of Allen and Feldman, in r²SCAN+rVV10 without spin, by our plane-wave PAW DFT code. That relaxed the cell's atoms again at its volume, to 0.003 eV/Å, and found its force constants by perturbation theory, at 500 eV and Γ. They were interpolated to 4×4×4 wavevectors, with the long-ranged forces of the Born charges. A mode's diffusivity sums its couplings to the others by the heat flux, and we gave that sum's delta function a Gaussian's standard deviation of 1.2 meV, which is four spacings of the lower half of the modes. The modes have Bose–Einstein statistics, and the structure is frozen at every temperature. Anharmonicity, the long free paths of sound waves, any electrons' heat and a film's interfaces are left out.", "known_error": "It usually reads low, and it failed its check on films. For about 55 bulk oxide glasses at room temperature, it gave a median 0.8 of the measured value, and 0.65 to 1.1 for eight in ten. About a quarter of those were measured as diffusivities, which we multiplied by our own heat capacities. For 19 oxide and nitride films the median was 0.8 too, but that range was 0.5 to 1.6, and it predicted the changes between one laboratory's films no better than assuming none. In–Zn and In–Ga–Zn oxides read 0.45 to 0.75, and no oxide of Hf or Zr could be checked. Other temperatures are nearly unchecked, and the cold values can be much lower still, as Si₃N₄'s was at 100 K.", "at_300_k_w_per_m_k": 0.787, "along_x_y_and_z_at_300_k_w_per_m_k": [0.751, 0.815, 0.796], "by_temperature_w_per_m_k": {"100 K": 0.43, "150 K": 0.57, "200 K": 0.668, "250 K": 0.737, "300 K": 0.787, "400 K": 0.85, "500 K": 0.886, "600 K": 0.908}}, "dielectric_response": {"method": "Perturbation theory in r²SCAN+rVV10 by our DFT code, on a shifted 2×2×2 mesh, with the ions' part from the harmonic modes at Γ. One soft mode can dominate that part in a cell.", "known_error": "These weren't themselves checked against measurements. In 356 oxide cells both constants were a median 2% above those of a method in VASP, whose static constant erred by about 25% against measured oxides. That one was 1.6 to 1.8 times too high for five of nine films with much La or Zr, and only 0.4 to 0.6 of the four highest measured constants, those of Nb₂O₅, SrTa₂O₆, LaLuO₃ and a bismuth borate.", "electronic_dielectric_constant": 3.43, "static_dielectric_constant": 11.6, "mean_born_charges_e": {"Al": 2.7, "O": -1.94, "Zn": 2.06}}, "run_times": ["r²SCAN+rVV10 relaxation, perturbation theory with a field and Allen–Feldman sums in our DFT code (103 atoms): 771 s on 16 vCPUs (AMD EPYC)."]}